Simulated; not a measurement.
{"formula": "LiH", "space_group": "Fm-3m", "property": "the optical frequencies, with the atoms that move in each", "method": {"name": "lattice dynamics at Γ, starting from the crystal as relaxed in LDA", "program": "our DFT code", "run_in": "LDA", "as_run": ["Our DFT code calculated the vibrations at Γ by perturbation theory in LDA, for the relaxed crystal."], "in_general": "The harmonic frequencies at the zone centre of the primitive cell are calculated in the ground state's own method and magnetic order, for a metal or an insulator. They leave out the longitudinal shift, anharmonicity and the rest of the zone, so they can't show that a crystal is stable. Against 15 or more crystals' measurements, r²SCAN's and HSE06's highest frequency was typically 2 or 3% off, more if soft. Our DFT code gives the force constants, or VASP the forces on displaced atoms, from which our own scripts take them. The scripts impose the crystal's symmetry and the acoustic sum rule, and find the modes."}, "notes": ["Our DFT code calculated the vibrations at Γ by perturbation theory in LDA, for the relaxed crystal."], "structure": {"cell": {"a": 3.908}, "sites": [["Li", "4a", 0, 0, 0], ["H", "4b", 0.5, 0.5, 0.5]], "relaxed_in": "LDA", "starting_structure": "a measured one, of the deuterated compound, from the Crystallography Open Database"}, "values": {"lowest_optical_vibration_at_Γ_in_cm⁻¹": 648, "highest_vibration_at_Γ_without_the_longitudinal_shift_in_cm⁻¹": 648}, "notes_on_the_results": {"notes": ["Optical vibrations at Γ in cm⁻¹: 648 (×3). Its kinetic energy is 87% H and 13% Li. In a polar crystal these are the transverse frequencies.", "Each element's frequency in cm⁻¹, if one of its atoms moved in every primitive cell, all in step, with the other atoms held, as a root mean square over sites and directions: Li 231 and H 605. That leaves out the forces between an atom and its own copies, the nearest 2.8 Å away, so an atom that moved alone could be far faster. The root mean square of all the frequencies at Γ, with the three acoustic ones as zero, is 458 cm⁻¹."]}, "run_times": {"this_calculation": ["Our DFT code, LDA DFPT Γ-point phonons with their ground state (2 atoms, 10×10×10 k-mesh): 1 s on 4 vCPUs (Intel Xeon)."]}}